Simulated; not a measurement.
{"formula": "La2SF4", "space_group": "R-3m", "property": "lattice thermal conductivity", "of": {"temperature_K": 300}, "method": {"name": "the phonons' Boltzmann equation with three-phonon, four-phonon and isotope scattering, and wave-like tunnelling between branches, on forces from r²SCAN", "program": "The DFT code, phono3py 4.13 and FourPhonon 1.3, with our own scripts for the force constants", "known_error": "In our test of r²SCAN near 300 K on 7 crystals with such strongly damped phonons, it was typically a factor of 1.4 from the measured value, and mostly too low."}, "notes": ["The crystal is taken as perfectly ordered, and any mixing of its elements on one kind of site, as in a solid solution, would usually lower the conductivity, and greatly if their masses differ widely.", "The conductivity is a mean over directions, for the perfect lattice as it is at 0 K, whether or not that survives to this temperature.", "The force constants were fitted to the forces in 114 randomly displaced supercells, with Born charges found by perturbation theory with r²SCAN.", "The strongest bonds set the cubic forces' share, which says little of a loosely held atom.", "The carriers' medians are weighted by the heat that each mode carries, and that of the free path needn't be the product of the other two. These medians follow whichever modes still carry the heat, so more scattering can raise them.", "Branches are counted from the lowest at each wavevector.", "The phonons' mesh has 1,521 wavevectors, and a listed mode's share of the heat is that of all its equivalent wavevectors together. The modes nearest Γ also stand for the longer waves that the mesh misses, so their shares, and those of the lowest frequencies, depend on the mesh.", "Tunnelling between branches is in the conductivity, and is left out of the shares of the heat and of the medians.", "An element's sites are numbered in the order in which the structure lists them.", "Wavevectors q are in the reciprocal axes of the conventional cell.", "The remaining notes are on the crystal's structure and ground state.", "The gap of a halide in r²SCAN is typically 25 to 35% too narrow, by our tests."], "caution": "Some of these results are doubtful; see the notes after them.", "values": {"conductivity_W_per_m_K": 3.0, "conductivity_by_axis_W_per_m_K": {"a": 3.1, "b": 3.1, "c": 2.6}, "isotopically_pure_conductivity_W_per_m_K": 3.0, "conductivity_in_100_nm_grains_W_per_m_K": 2.4, "conductivity_by_axis_within_one_100_nm_grain_W_per_m_K": {"a": 2.7, "b": 2.7, "c": 1.9}, "frequency_below_which_heat_is_carried_in_100_nm_grains_cm-1": {"50%": 77, "90%": 180}, "percent_of_heat_by_the_lowest_three_branches_in_100_nm_grains": 57, "lattice_thermal_diffusivity_mm2_per_s": 1.3, "isochoric_heat_capacity_MJ_per_m3_K": 2.3, "heat_carriers": {"median_free_path_nm": 11, "median_speed_km_per_s": 2.5, "median_lifetime_ps": 4.0, "percent_of_heat_capacity_that_carries_half_the_heat": 1.5}, "frequency_below_which_heat_is_carried_cm-1": {"50%": 62, "90%": 154}, "percent_of_heat_by_frequency_cm-1": {"0 to 25": 10, "25 to 50": 30, "50 to 75": 19, "75 to 100": 14, "100 to 125": 11, "125 to 150": 7, "150 to 175": 2, "175 to 200": 2, "200 to 225": 2, "over 225": 5}, "percent_of_heat_by_branch": {"1": 19, "2": 24, "3": 21, "4": 11, "5": 8, "6": 4, "7 to 21": 13}, "modes_that_carry_the_most_heat": [{"branch": 3, "at": "q = (1/13, 0, 0)", "equivalent_wavevectors": 6, "frequency_cm-1": 41, "speed_km_per_s": 5.7, "lifetime_ps": 13, "percent_of_heat": 4.4}, {"branch": 3, "at": "q = (0, 0, 1/3)", "equivalent_wavevectors": 2, "frequency_cm-1": 26, "speed_km_per_s": 5.3, "lifetime_ps": 40, "percent_of_heat": 2.8}, {"branch": 1, "at": "q = (1/13, 0, 0)", "equivalent_wavevectors": 6, "frequency_cm-1": 18, "speed_km_per_s": 2.5, "lifetime_ps": 40, "percent_of_heat": 2.7}, {"branch": 2, "at": "q = (1/13, 0, 1/3)", "equivalent_wavevectors": 6, "frequency_cm-1": 27, "speed_km_per_s": 3.4, "lifetime_ps": 26, "percent_of_heat": 2.7}, {"branch": 3, "at": "q = (0, 1/13, 1/3)", "equivalent_wavevectors": 6, "frequency_cm-1": 45, "speed_km_per_s": 5.2, "lifetime_ps": 10, "percent_of_heat": 2.5}, {"branch": 2, "at": "q = (0, 1/13, 1/3)", "equivalent_wavevectors": 6, "frequency_cm-1": 28, "speed_km_per_s": 3.4, "lifetime_ps": 24, "percent_of_heat": 2.5}, {"branch": 3, "at": "q = (1/13, 0, 1/3)", "equivalent_wavevectors": 6, "frequency_cm-1": 46, "speed_km_per_s": 5.2, "lifetime_ps": 8.7, "percent_of_heat": 2.1}, {"branch": 2, "at": "q = (1/13, 0, 0)", "equivalent_wavevectors": 6, "frequency_cm-1": 20, "speed_km_per_s": 2.8, "lifetime_ps": 20, "percent_of_heat": 1.8}], "heat_capacity_weighted_anharmonic_linewidth_percent_of_frequency": 4.0, "cubic_forces_at_classical_thermal_displacements_percent_of_harmonic": 16, "four_phonon_percent_of_heat_carrying_phonons_scattering": 9, "tunnelling_percent_of_conductivity": 12}, "structure": {"cell": {"a": 4.16, "c": 22.676}, "sites": [["La", "6c", 0, 0, 0.2455], ["S", "3a", 0, 0, 0], ["F", "6c", 0, 0, 0.1386], ["F", "6c", 0, 0, 0.429]], "relaxed_in": "r²SCAN", "starting_structure": "a calculated one, made by putting other elements into a structure from the Materials Project or the Crystallography Open Database and relaxing it with the learned potential PET-OMat"}, "ground_state": {"method": "r²SCAN", "program": "dft", "energy_above_hull_meV_per_atom": 0, "magnetic_order": "none"}, "notes_on_the_results": {"notes": ["The conductivity would be 8% higher without four-phonon scattering, and unchanged in the relaxation-time approximation.", "Our own correction for the longest sound waves, which phono3py's mesh samples poorly, gives 9% of the conductivity.", "The grains' walls are taken to scatter every phonon. The conductivity in grains includes 0.35 W/(m K) of tunnelling, which was calculated again with the walls' scattering added to the modes' widths. The values by axis within one grain include tunnelling.", "Tunnelling isn't calculated again for the mean values without four-phonon scattering and with one isotope of each element, but is held at 0.35 W/(m K).", "By the fitted force constants, the lowest optical mode at Γ is 78 cm⁻¹, moving the atoms mostly perpendicular to c, with 93% of its kinetic energy on La; and the lowest mode of the waves that double the cell, at q = (0, 0, 3/2), is 50 cm⁻¹, moving the atoms mostly perpendicular to c, with 79% of its kinetic energy on La and 21% on F (12% on F1). A mode can be low because its atoms are heavy, so these shares needn't show which atom is held most loosely.", "At 300 K its phonons are strongly damped. Heat then also shifts their frequencies, which is left out, and can change the value by a third or more.", "A separate calculation of its harmonic spectrum, by frozen waves, found no imaginary mode at its own wavevectors."]}, "run_times": {"this_property": ["Drawing of randomly displaced supercells: 1 s on 4 vCPUs (Intel Xeon).", "r²SCAN single point, 118 runs: from 6 s (21 atoms, 2×2×2 k-mesh) to 34 s (35 atoms, 12 k-points) on 4 vCPUs (AMD EPYC), summing to 30 min.", "r²SCAN DFPT permittivity and Born charges with their ground state (7 atoms, 100 k-points, further k-points of its own for the field's response): 15 s on 4 vCPUs (AMD EPYC).", "phono3py and FourPhonon, phonon Boltzmann transport with three-phonon scattering and randomly sampled four-phonon processes, after a fit of force constants to given forces (7 atoms, 1,521 three-phonon q-points): 4.0 min on 16 vCPUs (AMD EPYC).", "Together these used 3.1 vCPU-hours."]}}